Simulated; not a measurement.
{"formula": "Ca11InSb9", "space_group": "Iba2", "property": "surface energy and band edges", "of": {"face": "(1 0 0)", "termination": "2 Ca, with Sb at 0.09 Å beneath it as cut"}, "method": {"name": "r²SCAN+rVV10 on a slab, with HSE06 for the band edges that are marked so", "program": "dft", "known_error": "In our tests on ten faces, ionisation energies were on average 0.4 eV off in HSE06 and 0.8 in r²SCAN, and up to 1.1 and 1.7 too low (MgO), and seven faces' affinities 0.3 and 0.4 eV off on average, and up to 0.9 and 1.2; the surface energy is untested."}, "notes": ["The band edges are the crystal's own, and leave out the face's states in the gap.", "The cut breaks 15.3 Ca–Sb (3.06 to 3.66 Å) bonds per nm², besides 3.8 Ca–Ca (3.86 to 3.89 Å) and 3.8 Ca–Sb (3.77 to 3.89 Å) contacts, for the two new faces together.", "The slab is bare and stoichiometric. A learned potential (PET-OMat) chose its cut and starting positions, from which r²SCAN+rVV10 relaxed it, with its middle held. A reconstruction may have been missed.", "The values leave out spin–orbit coupling.", "The remaining notes are on the crystal's structure and ground state.", "Without spin–orbit coupling, a narrow gap in r²SCAN+rVV10 of a compound of Sb, Te, Hg or Tl can be too wide as well as too narrow."], "structure": {"cell": {"a": 11.833, "b": 12.521, "c": 16.728}, "sites": [["Ca", "4a", 0, 0, 0], ["Ca", "8c", 0.073, 0.2779, 0.0173], ["Ca", "8c", 0.088, 0.2733, 0.3351], ["Ca", "8c", 0.1632, 0.1765, 0.6763], ["Ca", "8c", 0.1836, 0.4431, 0.8039], ["Ca", "8c", 0.1826, 0.447, 0.5463], ["In", "4a", 0, 0, 0.2833], ["Sb", "4b", 0, 0.5, 0.424], ["Sb", "8c", 0.0356, 0.3914, 0.1784], ["Sb", "8c", 0.1352, 0.1189, 0.1705], ["Sb", "8c", 0.1512, 0.1431, 0.8664], ["Sb", "8c", 0.1753, 0.1769, 0.4938]], "relaxed_in": "r²SCAN+rVV10", "starting_structure": "a calculated one from the Materials Project", "slab": {"atoms": 126, "thickness_A": 17.8, "surface_cell": {"a": 12.52, "b": 16.73, "gamma": 90.0}}}, "values": {"surface_energy_J_per_m2": 0.8, "ionisation_energy_eV": 3.8, "electron_affinity_eV": 2.68, "ionisation_energy_hse06_eV": 3.85, "electron_affinity_hse06_eV": 2.5, "gap_at_face_eV": 0.82, "empty_surface_states_below_conduction_bottom_eV": 0.3, "tensile_surface_stress_averaged_over_directions_N_per_m": -0.2, "outer_atoms_move_out_from_slab_middle_A": {"Ca": {"least": -0.43, "greatest": -0.33}}}, "ground_state": {"method": "r²SCAN+rVV10", "program": "dft", "energy_above_hull_meV_per_atom": 0, "magnetic_order": "none"}, "run_times": {"this_property": ["The learned potential PET-OMat, first guess at the structure, which DFT may not use (42 atoms): 7 s on 4 vCPUs (Intel Xeon).", "The learned potential PET-OMat, screening and relaxations of candidate slabs, 3 runs (at most 128 atoms): from 82 s (1 face) to 5.5 min (12 faces) on 16 vCPUs, summing to 8.2 min.", "r²SCAN+rVV10 relaxation in a fixed cell, 6 runs (cell with vacuum): from 82 s (126 atoms, 2 k-points, 7 steps) to 5.3 min (126 atoms, 4 k-points, 7 steps) on 16 vCPUs, summing to 18 min.", "r²SCAN+rVV10 relaxation in a fixed cell (126 atoms, 12 k-points, cell with vacuum, 5 steps): 6.5 min on 32 vCPUs (Intel Xeon).", "r²SCAN+rVV10 single point, 20 runs: from 12 s (42 atoms, 12 k-points) to 6.9 min (126 atoms, 9 k-points, cell with vacuum) on 16 vCPUs, summing to 50 min.", "r²SCAN+rVV10 single point, 5 runs (126 atoms, 25 k-points, cell with vacuum): 5.5 to 11 min each on 32 vCPUs (Intel Xeon), summing to 44 min.", "r²SCAN+rVV10 single point with band energies, 4 runs: from 17 s (42 atoms, 2×2×2 k-mesh, bands at 1 k-point) to 16 min (126 atoms, 9 k-points, bands at 14 k-points, cell with vacuum) on 16 vCPUs (Intel Xeon), summing to 31 min.", "r²SCAN+rVV10 single point with band energies (126 atoms, 25 k-points, bands at 14 k-points, cell with vacuum): 9.4 min on 32 vCPUs (AMD EPYC).", "HSE06 single point with band energies (42 atoms, 4 k-points, bands at 3 k-points): 75 s on 32 vCPUs (Intel Xeon).", "HSE06 single point, 3 runs (84 atoms, cell with vacuum): from 9.6 min to 13 min (both of those: 4 k-points) on 16 vCPUs (Intel Xeon), summing to 34 min.", "Together these used 71 vCPU-hours.", "These runs were for 5 cuts of its faces together."]}}